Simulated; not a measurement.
{"formula": "Ba3MgRe2O9", "space_group": "P-3m1", "property": "a calculation that gave no result", "of": {"calculation": "magnetocrystalline anisotropy", "settings": {"functional": "r2SCAN", "self-consistent": false}}, "method": {"name": "magnetocrystalline anisotropy, for the crystal as relaxed in r²SCAN", "program": "dft"}, "notes": ["The remaining notes are on the crystal's structure and ground state.", "The ground state's two gaps alone don't show whether spin–orbit coupling has inverted the bands.", "The magnetic orders were compared without spin–orbit coupling, which is strong on Re, and can change which is lowest.", "r²SCAN can choose the wrong magnetic order, or give one to a crystal that really has none."], "caution": "The crystal's structure or ground state is in some doubt; see the notes after the results.", "structure": {"cell": {"a": 5.712, "c": 7.004}, "sites": [["Ba", "1a", 0, 0, 0], ["Ba", "2d", "1/3", "2/3", 0.342], ["Mg", "1b", 0, 0, 0.5], ["Re", "2d", "1/3", "2/3", 0.8344], ["O", "3e", 0.5, 0, 0], ["O", "6i", 0.1731, 0.8269, 0.6769]], "relaxed_in": "r²SCAN", "starting_structure": "a calculated one, made by putting other elements into a structure from the Materials Project or the Crystallography Open Database and relaxing it with the learned potential PET-OMat"}, "ground_state": {"method": "r²SCAN", "program": "dft", "energy_above_hull_meV_per_atom": 10, "magnetic_order": "antiferromagnetic"}, "notes_on_the_results": {"notes": ["The anisotropy is not settled, since second variation couldn't be solved, and self-consistent runs alone aren't made for an order of so low a symmetry. The finest k-mesh has 45 points, with a smearing of 0.05 eV.", "The remaining notes are on the crystal's structure and ground state.", "In its magnetic order, a distortion strains the crystal by up to 1.6% and shifts atoms by up to 0.02 Å, which is averaged out in the structure that is given.", "Without a U, the gap in r²SCAN of a compound with moments on an open d shell can be several times too narrow."]}, "run_times": {"this_calculation": ["r²SCAN single point with force-theorem magnetic anisotropy, stopped by an error (30 atoms, 45 k-points, spin-polarised): 95 s on 16 vCPUs (Intel Xeon).", "r²SCAN single point (30 atoms, 45 k-points, spin-polarised): 12 s on 16 vCPUs (AMD EPYC).", "pymatgen, Ewald sums of magnetic dipoles: 1 s on 4 vCPUs (AMD EPYC).", "Together these used 29 vCPU-minutes."]}}